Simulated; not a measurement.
{"formula": "YCuSe2", "space_group": "P2_1/c", "property": "effective masses", "method": {"name": "r²SCAN without spin–orbit coupling or phonons, as the bare bands' conductivity masses, averaged over each edge's carriers at 300 K", "program": "The DFT code and BoltzTraP2 26.3.1", "known_error": "In our tests against HSE06 with spin–orbit coupling, r²SCAN's mean masses were 8% off for the electrons of 12 semiconductors and 13% off for the holes of nine, which were mostly too light."}, "notes": ["A carrier's mass is the harmonic mean over directions.", "The distance to the next band is the least at one k-point, among the states within 0.1 eV of the edge.", "The remaining notes are on the crystal's structure and ground state.", "r²SCAN puts Cu's and Ag's filled d levels too high, so such a compound's gap is typically 0.6 to 1.1 eV too narrow, and can close."], "caution": "The crystal's structure or ground state is in some doubt; see the notes after the results.", "structure": {"cell": {"a": 6.623, "b": 7.291, "c": 7.052, "beta": 96.34}, "sites": [["Y", "4e", 0.1958, 0.0437, 0.3002], ["Cu", "4e", 0.4218, 0.6542, 0.4518], ["Se", "4e", 0.0719, 0.7251, 0.4963], ["Se", "4e", 0.405, 0.1144, 0.7184]], "relaxed_in": "r²SCAN", "starting_structure": "a calculated one from the Open Quantum Materials Database"}, "values": {"electron_mass_mₑ": 0.36, "electron_masses_by_direction_mₑ": {"at 13° from [101]": 0.24, "along b": 0.3, "at 17° from [10−1]": 1.2}, "electron_density_of_states_mass_mₑ": 0.41, "effective_density_of_conduction_states_at_300_K_per_cm3": 6.5e+18, "conduction_bottom_at": "Γ", "distance_to_the_next_conduction_band_eV": 0.96, "hole_mass_mₑ": 0.61, "hole_masses_by_direction_mₑ": {"at 7° from [101]": 0.29, "at 10° from [10−1]": 1.2, "along b": 1.5}, "hole_density_of_states_mass_mₑ": 0.85, "effective_density_of_valence_states_at_300_K_per_cm3": 2e+19, "valence_top_at": "Γ", "distance_to_the_next_valence_band_eV": 0.0}, "ground_state": {"method": "r²SCAN", "program": "dft", "energy_above_hull_meV_per_atom": 15, "magnetic_order": "none"}, "notes_on_the_results": {"notes": ["The remaining notes are on the crystal's structure and ground state.", "Another structure of this formula, one built by analogy with a form of CuScSe₂, in space group C2/m, lies 12 meV per atom below the crystal."]}, "run_times": {"this_property": ["r²SCAN single point with band energies, 6 runs (16 atoms, 36 k-points): from 11 s (bands at 53 k-points) to 42 s (bands at 275 k-points) on 16 vCPUs (AMD EPYC), summing to 2.7 min.", "BoltzTraP2, band interpolation and Boltzmann transport (16 atoms, 6 bands, 815 irreducible k-points): 37 s on 4 vCPUs (AMD EPYC).", "Together these used 45 vCPU-minutes."]}}